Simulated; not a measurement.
{"formula": "NH4LiBeF4", "space_group": "Pna2_1", "property": "orbital make-up of the electronic states", "method": {"name": "r²SCAN, with Löwdin's projections of the states", "program": "our DFT code", "known_error": "In our tests on 61 crystals, our DFT code and VASP agreed within 0.05 eV on a centre and 1 point on a share nine times in ten, but another choice of orbitals often changes a share by 10 to 60% of itself, and typically moves a centre by 0.1 eV, or by 0.3 for an early metal's d and 0.7 for a metal's p."}, "notes": ["Our DFT code projects the states on free atoms' orbitals, made orthogonal by Löwdin's method, and our own script averages over energy, so counts and shares are approximate.", "A shell's centre is the mean energy of the middle 80% of its filled states, over all its element's atoms, and its marks are the means around their 10% and 90% points. Its count includes its share of the bonds, so a formally empty shell has one too.", "What a shell has below the lowest energy that is counted, as in the 2s bands of N, O and F, is left out, so its count can be short.", "Energies are from the valence-band top, and states are counted down to −12 eV. A shell may have gaps between its marks, so its centre is a mean and needn't be a level. Weight in a distant band can pull a mark far out, and the centre too.", "The shares of the highest filled and the lowest empty state are means over any states that are degenerate with them. Those within 0.3 eV can differ, since a flatter band nearby can outweigh that state.", "The remaining notes are on the crystal's structure and ground state.", "The gap in r²SCAN is typically 20 to 30% too narrow, by our tests."], "caution": "Some of these results are doubtful; see the notes after them.", "structure": {"cell": {"a": 8.693, "b": 8.954, "c": 5.108}, "sites": [["Li", "4a", 0.1906, 0.0856, 0], ["Be", "4a", 0.201, 0.9148, 0.5002], ["N", "4a", 0.0029, 0.7338, 0.0108], ["H", "4a", 0.002, 0.2321, 0.3202], ["H", "4a", 0.0103, 0.8254, 0.1298], ["H", "4a", 0.0953, 0.3245, 0.559], ["H", "4a", 0.0988, 0.6681, 0.0414], ["F", "4a", 0.0218, 0.909, 0.4978], ["F", "4a", 0.2395, 0.2698, 0.1224], ["F", "4a", 0.2421, 0.4322, 0.7123], ["F", "4a", 0.2454, 0.5529, 0.1609]], "relaxed_in": "r²SCAN", "starting_structure": "a calculated one from the Materials Cloud three-dimensional crystals database, as copied in the data set Massive Atomic Diversity"}, "values": {"filled_shells": {"N 2p": {"electrons_per_atom": 4.2, "centre_eV": -5.36, "lower_mark_eV": -5.5, "upper_mark_eV": -3.4}, "H 1s": {"electrons_per_atom": 0.4, "centre_eV": -5.38, "lower_mark_eV": -5.5, "upper_mark_eV": -5.1}, "F 2p": {"electrons_per_atom": 5.7, "centre_eV": -1.27, "lower_mark_eV": -2.9, "upper_mark_eV": -0.2}}, "shares_within_0.3_eV_of_the_valence_band_top_percent": {"F 2p": 99, "N 2p": 1, "the rest": 1}, "shares_within_0.3_eV_of_the_conduction_band_bottom_percent": {"H 1s": 16, "F 2p": 1, "the rest": 83}, "shares_of_the_highest_filled_state_percent": {"F 2p": 99}, "shares_of_the_lowest_empty_state_percent": {"H 1s": 16, "the rest": 83}}, "ground_state": {"method": "r²SCAN", "program": "our DFT code", "energy_above_hull_meV_per_atom": 0, "magnetic_order": "none"}, "notes_on_the_results": {"notes": ["The rest of the states lies in shells that aren't named, such as most elements' outer s, or in no orbital, as between the atoms. At the conduction-band bottom it is so large that the named shells are a poor description. Most metals' empty p shells aren't projected on, so their neighbours' counts and shares take in part of that weight."]}, "run_times": {"this_property": ["Our DFT code, r²SCAN single point with density of states (44 atoms, 45 k-points, 539-point k-mesh for the density of states): 68 s on 16 vCPUs (AMD EPYC)."]}}